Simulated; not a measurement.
{"material": "amorphous Ti₀.₈Sc₀.₂O₁.₉ on Si", "family": "amorphous insulators on silicon, germanium and other cubic channels", "design": {"channel": "Si", "host": "Ti", "guest": "Sc", "share": 0.2, "nitrogen": 0}, "what": "one periodic stack of amorphous Ti₀.₈Sc₀.₂O₁.₉ and Si(001), with two interfaces", "formula": "Sc8Ti32O92Si88", "method": "A stack is periodic, with two abrupt interfaces on Si(001), and has no native oxide, interlayer, hydrogen or fixed charge. The insulator has just enough extra anions to take the electrons of the faces' cut bonds. The insulator was melted and quenched between the faces by the learned potential PET-MAD, with every mass set to 25 u, under restraints that keep the channel whole, its back bonds free of anions, the anions apart and the film unpolarised. Then r²SCAN relaxed it for up to about eight steps at one k-point, with the channel's inner planes held, and lined up the two sides by the potentials at their atoms. The insulator's edges are medians over 6 cells of the glass alone, which PET-MAD quenched and r²SCAN relaxed. They are from PBE0 with 1/ε∞ of exact exchange, in one snapshot of PET-MAD's zero-point and 300 K vibrations. The channel's edges are HSE06's at r²SCAN's lattice, with the valence edge raised as spin–orbit coupling raises r²SCAN's. The code is our DFT code, but for the channel's lattice and spin–orbit shift and the glass's ε∞, which are VASP's.", "check_against_measurements": {"summary": "This method failed its check, against internal photoemission from one group on 12 channels and photoemission from seven groups on silicon. Between channels, a change in the insulator's conduction edge over the channel's valence edge was 0.68 eV off (root mean square), where 0.5 was allowed and predicting no change gives 0.70. A change of insulator was 0.69 eV off for electrons, against 0.64, and 0.87 for holes, against 0.92. Without silica, both were about twice as far off as predicting no change. Against internal photoemission, the conduction edges of insulators other than silica lay 0.5 eV too low on silicon, on average, and 0.5 eV too high on germanium. Barriers for holes were 0.7 eV too high on average, and Al₂O₃'s and HfO₂'s on silicon 0.9 to 2.3 eV too high. Nine of the alloy channels weren't compared, SiGe among them. The channel's gap, which the barrier for electrons subtracts, is unchecked, as are the density, the permittivity and the bonds.", "properties": {}}, "caveats": ["The potential feels no long-range field, and it sets where the ions near the interface end up, and so the interface's dipole. Melting eight pairs again in r²SCAN moved their mean barriers by up to 0.7 eV, and the standard errors leave that out.", "A stack has a gap if r²SCAN gives it over 0.3 eV at its one k-point. The others are averaged in, and the mean is unsound if they are the majority.", "By our own rule, a cell is partly crystallised if its cations' strongest Bragg peak is over half a perfect crystal's. Glassy ones have 0.15 to 0.4 of it, and some lie between.", "The hybrid's gaps of these glasses can miss those of real films by about 2 eV either way. Silica's is 9.9 eV against a measured 8.9 (Afanas'ev and Stesmans, 2000)."], "against_photoemission": "This very pair wasn't compared. In the check's TiO₂ on Si, the barrier for holes is 1.13 eV above one group's measured value. This design may miss by another amount.", "this_stack": {"electron_barrier_ev": null, "hole_barrier_ev": null, "r2scan_gap_at_one_k_point_ev": 0.216}, "mean_of_all_stacks": {"electron_barrier_ev": null, "hole_barrier_ev": null, "percent_with_a_gap": 10.0}, "partly_crystallised": false, "strongest_bragg_peak_of_the_cations": 0.241, "mean_atom_of_the_channel_faces": {"bonds_to_insulator_anions": 2.0, "bonds_to_insulator_cations": 0.062, "bonds_along_the_face": 0.0, "share_with_under_four_bonds": 0.0}, "largest_force_left_ev_angstrom": 0.037, "quench_ps": 13.8, "structure_from_learned_potential": {"lattice_angstrom": [[10.88, 0.0, 0.0], [0.0, 10.88, 0.0], [0.0, 0.0, 31.127]], "sites_fractional": [["Si", 0.0214, 0.0162, 0.4409], ["Si", 0.2276, 0.2247, 0.4403], ["Si", 0.038, 0.5506, 0.4387], ["Si", 0.2443, 0.7467, 0.4242], ["Si", 0.4427, 0.9512, 0.4377], ["Si", 0.7362, 0.2555, 0.4428], ["Si", 0.5211, 0.5175, 0.4394], ["Si", 0.7204, 0.7311, 0.4369], ["Si", 0.1246, 0.3795, 0.3986], ["Si", 0.3676, 0.1186, 0.3952], ["Si", 0.116, 0.8824, 0.3895], ["Si", 0.3799, 0.6153, 0.3909], ["Si", 0.626, 0.3776, 0.394], ["Si", 0.8723, 0.1295, 0.3998], ["Si", 0.6113, 0.8733, 0.3951], ["Si", 0.8765, 0.6319, 0.3951], ["Si", 0.9977, 0.2521, 0.353], ["Si", 0.2485, 0.0018, 0.348], ["Si", 0.9951, 0.7516, 0.3484], ["Si", 0.2485, 0.4931, 0.35], ["Si", 0.4982, 0.2478, 0.3519], ["Si", 0.7479, 0.0015, 0.3534], ["Si", 0.4993, 0.7475, 0.3484], ["Si", 0.7531, 0.5014, 0.3506], ["Si", 0.125, 0.125, 0.3058], ["Si", 0.375, 0.375, 0.3058], ["Si", 0.125, 0.625, 0.3058], ["Si", 0.375, 0.875, 0.3058], ["Si", 0.625, 0.125, 0.3058], ["Si", 0.875, 0.375, 0.3058], ["Si", 0.625, 0.625, 0.3058], ["Si", 0.875, 0.875, 0.3058], ["Si", 0.0, 0.0, 0.2621], ["Si", 0.25, 0.25, 0.2621], ["Si", 0.0, 0.5, 0.2621], ["Si", 0.25, 0.75, 0.2621], ["Si", 0.5, 0.0, 0.2621], ["Si", 0.75, 0.25, 0.2621], ["Si", 0.5, 0.5, 0.2621], ["Si", 0.75, 0.75, 0.2621], ["Si", 0.125, 0.375, 0.2184], ["Si", 0.375, 0.125, 0.2184], ["Si", 0.125, 0.875, 0.2184], ["Si", 0.375, 0.625, 0.2184], ["Si", 0.625, 0.375, 0.2184], ["Si", 0.875, 0.125, 0.2184], ["Si", 0.625, 0.875, 0.2184], ["Si", 0.875, 0.625, 0.2184], ["Si", 0.0, 0.25, 0.1748], ["Si", 0.25, 0.0, 0.1748], ["Si", 0.0, 0.75, 0.1748], ["Si", 0.25, 0.5, 0.1748], ["Si", 0.5, 0.25, 0.1748], ["Si", 0.75, 0.0, 0.1748], ["Si", 0.5, 0.75, 0.1748], ["Si", 0.75, 0.5, 0.1748], ["Si", 0.125, 0.125, 0.1311], ["Si", 0.375, 0.375, 0.1311], ["Si", 0.125, 0.625, 0.1311], ["Si", 0.375, 0.875, 0.1311], ["Si", 0.625, 0.125, 0.1311], ["Si", 0.875, 0.375, 0.1311], ["Si", 0.625, 0.625, 0.1311], ["Si", 0.875, 0.875, 0.1311], ["Si", 0.0052, 0.9958, 0.0894], ["Si", 0.2443, 0.2588, 0.0854], ["Si", 0.0032, 0.4947, 0.0861], ["Si", 0.2589, 0.744, 0.0868], ["Si", 0.5059, 0.9965, 0.0859], ["Si", 0.749, 0.2471, 0.086], ["Si", 0.4975, 0.4968, 0.0828], ["Si", 0.7511, 0.7509, 0.0893], ["Si", 0.1219, 0.3839, 0.0341], ["Si", 0.3718, 0.1236, 0.047], ["Si", 0.1321, 0.8703, 0.0468], ["Si", 0.371, 0.6261, 0.0354], ["Si", 0.6258, 0.365, 0.0388], ["Si", 0.8768, 0.1129, 0.0463], ["Si", 0.6406, 0.8731, 0.0415], ["Si", 0.8731, 0.6231, 0.0475], ["Si", 0.0093, 0.2161, 0.0006], ["Si", 0.2297, 0.0182, 0.0042], ["Si", 0.0016, 0.7484, 0.0064], ["Si", 0.2116, 0.5469, 0.9852], ["Si", 0.4682, 0.2565, 0.9992], ["Si", 0.8026, 0.9622, 0.9968], ["Si", 0.5371, 0.73, 0.9985], ["Si", 0.7379, 0.5188, 0.0012], ["O", 0.9661, 0.2212, 0.6384], ["O", 0.8798, 0.0252, 0.7794], ["O", 0.2635, 0.5143, 0.9355], ["Ti", 0.8655, 0.4502, 0.5203], ["O", 0.4972, 0.9549, 0.6361], ["Ti", 0.0878, 0.5445, 0.7508], ["O", 0.4702, 0.4593, 0.4842], ["O", 0.4897, 0.7071, 0.8783], ["O", 0.7972, 0.8502, 0.5754], ["O", 0.5129, 0.8125, 0.9556], ["Ti", 0.8575, 0.7585, 0.8746], ["O", 0.5824, 0.7238, 0.5923], ["O", 0.5167, 0.7231, 0.6944], ["O", 0.9506, 0.2263, 0.9512], ["O", 0.3461, 0.5233, 0.8391], ["O", 0.9933, 0.6687, 0.7257], ["O", 0.9798, 0.9457, 0.4851], ["Ti", 0.394, 0.6848, 0.8324], ["O", 0.6812, 0.5419, 0.8112], ["Ti", 0.8402, 0.9067, 0.5165], ["Ti", 0.5915, 0.0863, 0.5126], ["O", 0.2719, 0.8144, 0.5874], ["Ti", 0.5169, 0.9722, 0.7822], ["Ti", 0.5249, 0.2884, 0.6988], ["O", 0.0563, 0.4295, 0.9186], ["O", 0.9028, 0.4536, 0.7612], ["O", 0.4789, 0.003, 0.8903], ["O", 0.694, 0.2071, 0.6991], ["Sc", 0.9729, 0.3559, 0.8141], ["Ti", 0.4079, 0.3376, 0.5201], ["O", 0.9598, 0.3779, 0.5583], ["O", 0.5569, 0.8243, 0.8124], ["O", 0.1419, 0.4373, 0.6164], ["O", 0.4111, 0.1707, 0.7074], ["O", 0.1724, 0.1153, 0.7197], ["Ti", 0.3404, 0.0916, 0.9136], ["O", 0.9049, 0.8511, 0.9828], ["O", 0.9994, 0.643, 0.8886], ["O", 0.3613, 0.3894, 0.6831], ["O", 0.1191, 0.9846, 0.6355], ["O", 0.4592, 0.6252, 0.7771], ["Ti", 0.8008, 0.1679, 0.9146], ["O", 0.7194, 0.0852, 0.8692], ["O", 0.0713, 0.1926, 0.7926], ["O", 0.2158, 0.2297, 0.9293], ["O", 0.2197, 0.0441, 0.8677], ["O", 0.4755, 0.9933, 0.486], ["Ti", 0.6689, 0.9629, 0.6126], ["Ti", 0.0442, 0.0591, 0.7601], ["O", 0.3796, 0.8703, 0.7541], ["O", 0.351, 0.3715, 0.573], ["Ti", 0.3786, 0.3695, 0.927], ["O", 0.7918, 0.3399, 0.482], ["O", 0.5228, 0.2251, 0.5339], ["Ti", 0.6776, 0.7154, 0.7891], ["O", 0.2426, 0.7543, 0.8462], ["O", 0.9616, 0.4863, 0.6653], ["O", 0.7237, 0.9049, 0.6668], ["Ti", 0.7402, 0.6908, 0.5897], ["O", 0.0853, 0.5243, 0.8087], ["O", 0.7149, 0.6094, 0.7348], ["Ti", 0.9457, 0.6437, 0.6715], ["Sc", 0.5487, 0.1628, 0.8511], ["O", 0.7683, 0.7962, 0.4812], ["Ti", 0.0703, 0.1131, 0.6669], ["O", 0.8131, 0.7495, 0.8192], ["O", 0.2891, 0.9898, 0.9569], ["O", 0.6939, 0.2863, 0.9068], ["O", 0.4168, 0.0855, 0.8077], ["O", 0.9931, 0.8746, 0.8677], ["O", 0.6336, 0.6194, 0.9859], ["Ti", 0.4497, 0.4349, 0.7931], ["O", 0.7639, 0.0476, 0.9563], ["O", 0.5466, 0.3501, 0.8292], ["O", 0.0515, 0.7217, 0.636], ["Ti", 0.181, 0.8276, 0.6345], ["Ti", 0.9028, 0.516, 0.9106], ["Sc", 0.2595, 0.1972, 0.8244], ["Ti", 0.2546, 0.2824, 0.7157], ["O", 0.1237, 0.9383, 0.79], ["O", 0.1137, 0.1093, 0.9963], ["O", 0.563, 0.3065, 0.6423], ["O", 0.7955, 0.3847, 0.6199], ["O", 0.9759, 0.5212, 0.4847], ["O", 0.1344, 0.3893, 0.7273], ["O", 0.7801, 0.6719, 0.6496], ["Ti", 0.2799, 0.366, 0.6271], ["O", 0.7665, 0.6125, 0.894], ["O", 0.867, 0.4199, 0.8647], ["O", 0.7234, 0.8455, 0.8968], ["O", 0.6245, 0.6223, 0.4519], ["O", 0.6319, 0.1602, 0.4592], ["O", 0.5729, 0.9655, 0.5602], ["Ti", 0.3681, 0.7228, 0.7283], ["O", 0.3814, 0.2342, 0.8749], ["O", 0.1477, 0.6522, 0.4494], ["O", 0.5596, 0.9938, 0.7249], ["O", 0.2345, 0.6264, 0.7395], ["Sc", 0.4065, 0.9825, 0.6925], ["O", 0.2914, 0.2715, 0.4846], ["Ti", 0.0728, 0.2689, 0.9048], ["O", 0.6535, 0.0733, 0.7944], ["Sc", 0.4479, 0.8501, 0.5857], ["O", 0.0977, 0.6535, 0.9795], ["O", 0.4587, 0.1975, 0.95], ["O", 0.5704, 0.3967, 0.7444], ["Sc", 0.6651, 0.4501, 0.8737], ["O", 0.8247, 0.4726, 0.9624], ["O", 0.1244, 0.1208, 0.4533], ["Ti", 0.7375, 0.4604, 0.7636], ["Ti", 0.7219, 0.2536, 0.641], ["O", 0.9323, 0.1809, 0.8695], ["O", 0.3859, 0.3791, 0.9877], ["O", 0.3397, 0.8427, 0.4488], ["Ti", 0.5593, 0.8483, 0.9011], ["O", 0.7299, 0.1105, 0.6093], ["O", 0.786, 0.5775, 0.5504], ["O", 0.1443, 0.3318, 0.8531], ["O", 0.2931, 0.8206, 0.6792], ["Sc", 0.1586, 0.5334, 0.8698], ["Ti", 0.6771, 0.7509, 0.6948], ["Ti", 0.1427, 0.8985, 0.8461], ["O", 0.7981, 0.2756, 0.7988], ["O", 0.9504, 0.0548, 0.7046], ["Sc", 0.7504, 0.0242, 0.7266], ["O", 0.7625, 0.0439, 0.5151], ["Ti", 0.8153, 0.1257, 0.8213], ["Ti", 0.9716, 0.3773, 0.6187], ["O", 0.2115, 0.2304, 0.6538], ["O", 0.7188, 0.8324, 0.7454], ["O", 0.333, 0.3238, 0.7755], ["O", 0.5084, 0.4453, 0.9107]]}, "structure_after_r2scan": {"lattice_angstrom": [[10.88, 0.0, 0.0], [0.0, 10.88, 0.0], [0.0, 0.0, 31.127]], "sites_fractional": [["Si", 0.0265, 0.016, 0.4392], ["Si", 0.2303, 0.2228, 0.4396], ["Si", 0.0418, 0.5493, 0.4379], ["Si", 0.2461, 0.746, 0.4243], ["Si", 0.4437, 0.9487, 0.4369], ["Si", 0.7424, 0.2541, 0.4401], ["Si", 0.5235, 0.5168, 0.4391], ["Si", 0.7211, 0.7294, 0.4364], ["Si", 0.128, 0.3789, 0.3986], ["Si", 0.3697, 0.1172, 0.3952], ["Si", 0.1192, 0.8811, 0.389], ["Si", 0.3814, 0.6147, 0.3913], ["Si", 0.6272, 0.3776, 0.3937], ["Si", 0.8767, 0.1275, 0.3988], ["Si", 0.6124, 0.8718, 0.395], ["Si", 0.8785, 0.6314, 0.3955], ["Si", 0.0001, 0.2524, 0.3524], ["Si", 0.2496, 0.002, 0.3476], ["Si", 0.9957, 0.7517, 0.3483], ["Si", 0.2499, 0.494, 0.3497], ["Si", 0.4988, 0.2475, 0.3515], ["Si", 0.7484, 0.001, 0.3529], ["Si", 0.4994, 0.7469, 0.3483], ["Si", 0.754, 0.5022, 0.3504], ["Si", 0.125, 0.125, 0.3058], ["Si", 0.375, 0.375, 0.3058], ["Si", 0.125, 0.625, 0.3058], ["Si", 0.375, 0.875, 0.3058], ["Si", 0.625, 0.125, 0.3058], ["Si", 0.875, 0.375, 0.3058], ["Si", 0.625, 0.625, 0.3058], ["Si", 0.875, 0.875, 0.3058], ["Si", 0.0, 0.0, 0.2621], ["Si", 0.25, 0.25, 0.2621], ["Si", 0.0, 0.5, 0.2621], ["Si", 0.25, 0.75, 0.2621], ["Si", 0.5, 0.0, 0.2621], ["Si", 0.75, 0.25, 0.2621], ["Si", 0.5, 0.5, 0.2621], ["Si", 0.75, 0.75, 0.2621], ["Si", 0.125, 0.375, 0.2184], ["Si", 0.375, 0.125, 0.2184], ["Si", 0.125, 0.875, 0.2184], ["Si", 0.375, 0.625, 0.2184], ["Si", 0.625, 0.375, 0.2184], ["Si", 0.875, 0.125, 0.2184], ["Si", 0.625, 0.875, 0.2184], ["Si", 0.875, 0.625, 0.2184], ["Si", 0.0, 0.25, 0.1748], ["Si", 0.25, 0.0, 0.1748], ["Si", 0.0, 0.75, 0.1748], ["Si", 0.25, 0.5, 0.1748], ["Si", 0.5, 0.25, 0.1748], ["Si", 0.75, 0.0, 0.1748], ["Si", 0.5, 0.75, 0.1748], ["Si", 0.75, 0.5, 0.1748], ["Si", 0.125, 0.125, 0.1311], ["Si", 0.375, 0.375, 0.1311], ["Si", 0.125, 0.625, 0.1311], ["Si", 0.375, 0.875, 0.1311], ["Si", 0.625, 0.125, 0.1311], ["Si", 0.875, 0.375, 0.1311], ["Si", 0.625, 0.625, 0.1311], ["Si", 0.875, 0.875, 0.1311], ["Si", 0.0041, 0.9973, 0.0897], ["Si", 0.2433, 0.2602, 0.0854], ["Si", 0.0018, 0.4963, 0.0866], ["Si", 0.2579, 0.7447, 0.0869], ["Si", 0.505, 0.9981, 0.0861], ["Si", 0.7479, 0.2477, 0.0863], ["Si", 0.4961, 0.497, 0.0827], ["Si", 0.7482, 0.7542, 0.0896], ["Si", 0.1189, 0.3855, 0.0343], ["Si", 0.3719, 0.1259, 0.0469], ["Si", 0.1302, 0.8714, 0.0473], ["Si", 0.3688, 0.6265, 0.0352], ["Si", 0.626, 0.3656, 0.0385], ["Si", 0.8748, 0.1139, 0.0468], ["Si", 0.6371, 0.8759, 0.041], ["Si", 0.8717, 0.6266, 0.0493], ["Si", 0.0086, 0.2173, 0.0021], ["Si", 0.2272, 0.0206, 0.006], ["Si", 0.9978, 0.7512, 0.0075], ["Si", 0.2057, 0.5492, 0.9868], ["Si", 0.4666, 0.2599, 0.9991], ["Si", 0.8001, 0.9648, 0.9978], ["Si", 0.5348, 0.7296, 0.9994], ["Si", 0.738, 0.5234, 0.0035], ["O", 0.9804, 0.2152, 0.6379], ["O", 0.8654, 0.0396, 0.7781], ["O", 0.2573, 0.5166, 0.9367], ["Ti", 0.8719, 0.4428, 0.5184], ["O", 0.507, 0.9456, 0.6319], ["Ti", 0.0815, 0.5427, 0.7494], ["O", 0.4733, 0.4584, 0.4846], ["O", 0.4796, 0.7265, 0.8705], ["O", 0.8053, 0.8456, 0.574], ["O", 0.5081, 0.8059, 0.9546], ["Ti", 0.8528, 0.7631, 0.8758], ["O", 0.5884, 0.7207, 0.5892], ["O", 0.5212, 0.7287, 0.6962], ["O", 0.9496, 0.2289, 0.9524], ["O", 0.3337, 0.5181, 0.843], ["O", 0.9889, 0.6675, 0.723], ["O", 0.9857, 0.9417, 0.4832], ["Ti", 0.3723, 0.6746, 0.8312], ["O", 0.6843, 0.5466, 0.8096], ["Ti", 0.8474, 0.9061, 0.5143], ["Ti", 0.5996, 0.0863, 0.5084], ["O", 0.2814, 0.8155, 0.5848], ["Ti", 0.5156, 0.9727, 0.7805], ["Ti", 0.523, 0.2811, 0.6985], ["O", 0.0503, 0.4342, 0.9188], ["O", 0.9026, 0.4543, 0.7604], ["O", 0.47, 0.0051, 0.8905], ["O", 0.6938, 0.2016, 0.6972], ["Sc", 0.9682, 0.3598, 0.8148], ["Ti", 0.4137, 0.3335, 0.519], ["O", 0.9606, 0.3681, 0.5587], ["O", 0.5841, 0.8274, 0.8027], ["O", 0.1495, 0.4244, 0.6169], ["O", 0.4171, 0.1577, 0.7069], ["O", 0.165, 0.1212, 0.7216], ["Ti", 0.3335, 0.0953, 0.9154], ["O", 0.9009, 0.8528, 0.9832], ["O", 0.9937, 0.6494, 0.8904], ["O", 0.3647, 0.3831, 0.6839], ["O", 0.1292, 0.9795, 0.6354], ["O", 0.4409, 0.6146, 0.7776], ["Ti", 0.7964, 0.1767, 0.9169], ["O", 0.7024, 0.1104, 0.8707], ["O", 0.0618, 0.1961, 0.7926], ["O", 0.2105, 0.2344, 0.9296], ["O", 0.2113, 0.0432, 0.8691], ["O", 0.4789, 0.9916, 0.4855], ["Ti", 0.6805, 0.9577, 0.6079], ["Ti", 0.0334, 0.0616, 0.7608], ["O", 0.3784, 0.8648, 0.7536], ["O", 0.3588, 0.3645, 0.5731], ["Ti", 0.3735, 0.3754, 0.9273], ["O", 0.7947, 0.3354, 0.4813], ["O", 0.5319, 0.223, 0.5321], ["Ti", 0.7019, 0.7191, 0.7855], ["O", 0.2236, 0.7483, 0.8465], ["O", 0.9727, 0.4863, 0.6636], ["O", 0.7288, 0.8988, 0.6632], ["Ti", 0.746, 0.6863, 0.5864], ["O", 0.0825, 0.5256, 0.8075], ["O", 0.7155, 0.6041, 0.7322], ["Ti", 0.9525, 0.6429, 0.668], ["Sc", 0.5298, 0.1602, 0.8488], ["O", 0.7685, 0.7964, 0.481], ["Ti", 0.079, 0.1072, 0.6669], ["O", 0.8315, 0.7485, 0.8187], ["O", 0.2875, 0.9931, 0.9583], ["O", 0.7077, 0.3096, 0.915], ["O", 0.4024, 0.0778, 0.8068], ["O", 0.9869, 0.8831, 0.8711], ["O", 0.6331, 0.621, 0.9865], ["Ti", 0.4471, 0.4304, 0.7917], ["O", 0.7611, 0.0498, 0.9566], ["O", 0.5426, 0.3543, 0.8299], ["O", 0.062, 0.7175, 0.6323], ["Ti", 0.1906, 0.8236, 0.6317], ["Ti", 0.8972, 0.5221, 0.9115], ["Sc", 0.2481, 0.1918, 0.8249], ["Ti", 0.2539, 0.2793, 0.7163], ["O", 0.1111, 0.943, 0.7918], ["O", 0.112, 0.1105, 0.9959], ["O", 0.5572, 0.3, 0.6411], ["O", 0.8009, 0.3783, 0.6239], ["O", 0.9842, 0.5147, 0.4849], ["O", 0.137, 0.3881, 0.7266], ["O", 0.7858, 0.6667, 0.6462], ["Ti", 0.2889, 0.3552, 0.6268], ["O", 0.7595, 0.6188, 0.8943], ["O", 0.8654, 0.43, 0.8637], ["O", 0.715, 0.8536, 0.893], ["O", 0.6261, 0.6215, 0.4528], ["O", 0.6374, 0.157, 0.4562], ["O", 0.5857, 0.9629, 0.5573], ["Ti", 0.3657, 0.7195, 0.7274], ["O", 0.3697, 0.2357, 0.8732], ["O", 0.1491, 0.6525, 0.4499], ["O", 0.5715, 0.9827, 0.7245], ["O", 0.2268, 0.6286, 0.7375], ["Sc", 0.4243, 0.967, 0.6884], ["O", 0.2965, 0.2674, 0.4844], ["Ti", 0.0665, 0.2731, 0.9058], ["O", 0.6365, 0.0833, 0.7976], ["Sc", 0.4575, 0.8479, 0.5791], ["O", 0.0931, 0.6557, 0.9804], ["O", 0.4526, 0.2024, 0.949], ["O", 0.5667, 0.391, 0.7447], ["Sc", 0.6619, 0.4545, 0.8747], ["O", 0.8292, 0.4852, 0.9646], ["O", 0.1262, 0.1211, 0.454], ["Ti", 0.7361, 0.457, 0.7639], ["Ti", 0.7158, 0.2491, 0.6397], ["O", 0.9211, 0.1877, 0.8692], ["O", 0.3866, 0.384, 0.9872], ["O", 0.3407, 0.8414, 0.4497], ["Ti", 0.5508, 0.8529, 0.9014], ["O", 0.738, 0.1079, 0.608], ["O", 0.7909, 0.569, 0.5489], ["O", 0.1348, 0.333, 0.8533], ["O", 0.3005, 0.815, 0.6769], ["Sc", 0.1486, 0.5368, 0.8709], ["Ti", 0.6844, 0.7441, 0.6919], ["Ti", 0.1334, 0.8998, 0.8478], ["O", 0.7855, 0.288, 0.7991], ["O", 0.9525, 0.0447, 0.7034], ["Sc", 0.7632, 0.0131, 0.7198], ["O", 0.7716, 0.045, 0.5134], ["Ti", 0.799, 0.1378, 0.8218], ["Ti", 0.9767, 0.3704, 0.6177], ["O", 0.2236, 0.2184, 0.654], ["O", 0.7509, 0.8256, 0.7389], ["O", 0.3313, 0.3171, 0.7753], ["O", 0.5032, 0.4504, 0.9095]]}, "definitions": "The barrier for holes is the channel's valence edge less the insulator's, and that for electrons is the insulator's conduction edge less the channel's. By our own rule, the glass's valence edge passes over one filled level for every 20 anions, which in oxides usually puts it 0.2 to 0.7 eV under the highest, and with nitrogen can put it further. Its conduction edge passes over up to as many empty levels that are spread over fewer than ten atoms.", "notes_on_the_results": {"why_null": "Most of this design's stacks have no gap, so charge can cross their interfaces and pin the line-up. The mean barriers are left null, as are those of each stack with no gap."}, "run_times": ["r²SCAN and HSE06 on the channel's crystal in our DFT code (8 atoms): 26 s on 16 vCPUs (Intel Xeon).", "melt, quench and vibrations of the glass with PET-MAD, 6 runs (116 atoms): 2,890 to 3,212 s each on 4 vCPUs (AMD EPYC).", "r²SCAN relaxation of the glass in our DFT code, 6 runs (116 atoms): 188 to 432 s each on 16 vCPUs (AMD EPYC, Intel Xeon).", "levels of the glass in our DFT code, once with HSE06 and twice with dielectric-dependent PBE0, 6 runs (116 atoms): 326 to 582 s each on 16 vCPUs (AMD EPYC, Intel Xeon).", "melt and quench of the insulator on the channel with PET-MAD, 10 runs (220 atoms): 549 to 1,225 s each on 16 vCPUs (AMD EPYC, Intel Xeon).", "r²SCAN relaxation of the stack in our DFT code, 10 runs (220 atoms): 139 to 567 s each on 16 vCPUs (AMD EPYC, Intel Xeon)."]}